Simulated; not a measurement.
{"formula": "K2S2O7", "space_group": "C2/c", "property": "electronic permittivity and Born charges", "method": {"name": "HSE06 perturbation theory, with the ions held, on the structure from r²SCAN", "program": "dft", "known_error": "In our tests of HSE06 on 19 crystals without moments, the electronic permittivity was typically 2% from the measured one, and at worst 35% too low."}, "notes": ["The indices and the reflectance, at normal incidence, hold well below the gap and above the vibrations, and the polarisability is by Clausius and Mossotti's relation. A single permittivity is a mean over directions, and the single index and the reflectance follow from the mean electronic permittivity. The principal indices are listed lowest first, and the birefringence is their spread.", "Tensors have x along a and y in the plane of a and b, and a Born tensor is that of the atom at its site's listed position, with a row for each direction of the field. An element's sites are numbered in the structure's order.", "The structure's stability wasn't tested in HSE06.", "The remaining notes are on the crystal's structure and ground state.", "The gap in r²SCAN is typically 20 to 30% too narrow, by our tests."], "structure": {"cell": {"a": 12.314, "b": 7.306, "c": 7.285, "beta": 93.42}, "sites": [["K", "8f", 0.147, 0.148, 0.3564], ["S", "8f", 0.1026, 0.3189, 0.8604], ["O", "4e", 0, 0.5757, 0.25], ["O", "8f", 0.057, 0.2113, 0.0046], ["O", "8f", 0.1523, 0.2054, 0.7246], ["O", "8f", 0.1682, 0.473, 0.9229]], "relaxed_in": "r²SCAN", "starting_structure": "a measured one from the Crystallography Open Database"}, "values": {"electronic_permittivity": 2.22, "refractive_index": 1.49, "principal_refractive_indices": [1.477, 1.481, 1.514], "birefringence": 0.037, "reflectance_below_the_gap": 0.039, "electronic_polarisability_Å3_per_formula_unit": 11.3, "electronic_permittivity_tensor": [[2.27, 0, 0.04], [0, 2.18, 0], [0.04, 0, 2.22]], "born_charges_e": [{"site": "K", "mean": 1.26, "tensor": [[1.22, -0.06, -0.09], [-0.08, 1.3, 0.01], [-0.05, -0.04, 1.26]]}, {"site": "S", "mean": 3.3, "tensor": [[3.54, -0.39, 0.26], [0.23, 3.0, 0.2], [0.2, -0.26, 3.37]]}, {"site": "O1", "mean": -1.56, "tensor": [[-2.3, 0, -1.05], [0, -0.93, 0], [-1.0, 0, -1.45]]}, {"site": "O2", "mean": -1.26, "tensor": [[-1.06, -0.09, 0.18], [-0.22, -1.14, 0.35], [0.33, 0.5, -1.57]]}, {"site": "O3", "mean": -1.28, "tensor": [[-1.26, 0.39, 0.41], [0.22, -1.22, -0.38], [0.26, -0.25, -1.34]]}, {"site": "O4", "mean": -1.25, "tensor": [[-1.3, -0.47, -0.23], [-0.44, -1.47, -0.26], [-0.24, -0.29, -0.99]]}]}, "ground_state": {"method": "r²SCAN", "program": "dft", "energy_above_hull_meV_per_atom": 0, "magnetic_order": "none"}, "run_times": {"this_property": ["HSE06 single point (22 atoms, 9 k-points): 11 s on 16 vCPUs (AMD EPYC).", "HSE06 DFPT permittivity and Born charges with their ground state (22 atoms, 9 k-points, further k-points of its own for the field's response): 63 s on 16 vCPUs (AMD EPYC).", "Together these used 20 vCPU-minutes."]}}